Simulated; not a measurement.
{"formula": "Yb2RhIrO6", "space_group": "C2/m", "property": "relaxed structure and formation energy", "method": {"name": "r²SCAN", "program": "our DFT code", "known_error": "On oxides and halides in our tests, it missed measured formation enthalpies by 0.07 eV per atom and volumes by 1% on average. Its competing phases and elements may have used any of our builds. Put on one zero, their energies agreed within 0.13 meV per atom in nine of ten, but about one magnetic run in fifty ended in another state."}, "notes": ["A learned potential took the relaxation's first steps, and DFT finished it. No distortion of lower symmetry was looked for, except any that an order of spins or orbitals brings, so the crystal may be unstable against one.", "The values with spin–orbit coupling rest on a further run, with no atom moved and the spins started along c. All the others leave it out. In our tests on six compounds, our DFT code and VASP differed by 0.01 eV per atom on average in the coupling's effect on the formation energy.", "The hull is built from a list of measured and predicted phases of these elements, in the same method. Most of those were relaxed by a learned potential and then loosely by DFT, which in a few left the potential's cell as it was.", "In our tests the cohesive energies of 22 transition metals missed by 0.4 eV per atom on average, and a compound carries its elements' errors in proportion.", "The states at the Fermi level are averaged over about 0.1 eV.", "A label such as O1 counts that element's sites, in the structure's order.", "The formation energy is relative to fcc Yb, fcc Rh, fcc Ir and O₂ molecules.", "Our list of phases has no other structure of this formula, so none was compared.", "r²SCAN binds trivalent Yb too weakly, by about 0.6 eV for each Yb atom beyond its usual error, and divalent YbCl₂ by 0.4, in our tests against measurement. It also puts Yb's filled 4f levels too high, which narrows the gap of a compound of divalent Yb or closes it.", "r²SCAN can give a metal moments that are too large, or that the real one lacks, and can choose the wrong order."], "caution": "Some of these results are doubtful; see the notes after them.", "values": {"formation_energy_eV_per_atom": -2.149, "energy_above_hull_meV_per_atom": 53, "cohesive_energy_eV_per_atom": 5.52, "band_gap_eV": 0.0, "states_at_fermi_level_per_eV_per_atom": 0.74, "unenhanced_sommerfeld_coefficient_mJ_per_K2_per_mol_of_atoms": 1.73, "density_g_per_cm3": 11.06, "volume_Å3_per_atom": 11.07, "magnetic_order": "ferromagnetic", "kind_of_order_is_decided_in_this_method": false, "net_moment_μB_per_formula_unit": 2.0, "formation_energy_with_spin_orbit_eV_per_atom": -2.177, "band_gap_with_spin_orbit_eV": 0.0, "states_at_fermi_level_with_spin_orbit_per_eV_per_atom": 0.82, "dimensions_of_bonding": 3, "is_polar": false, "nearest_neighbours_Å": {"Ir–O": 2.0, "Rh–O": 2.02, "Yb–O": 2.22}, "neighbours": {"Yb": "8 O at 2.22 to 2.49 Å, 1 Rh at 2.97 Å and 1 Ir at 2.99 Å [1 more O at 3.25 Å]", "Rh": "6 O (2 at 2.02 and 4 at 2.09 Å) and 2 Yb at 2.97 Å [RhO₆ octahedron, angles 80 to 100°]", "Ir": "6 O (2 at 2.00 and 4 at 2.07 Å) and 2 Yb at 2.99 Å [IrO₆ octahedron, angles 79 to 101°]", "O1": "1 Ir at 2.00 Å, 1 Rh at 2.02 Å and 2 Yb at 2.22 Å", "O2": "2 Rh at 2.09 Å (100° apart) and 3 Yb (2 at 2.39 and 1 at 2.41 Å)", "O3": "2 Ir at 2.07 Å (101° apart) and 3 Yb (2 at 2.44 and 1 at 2.49 Å)"}, "shortest_distances_of_other_pairs_Å": {"Yb–Yb": 3.2, "Rh–Rh": 3.2, "Ir–Ir": 3.2, "Rh–Ir": 3.61}, "lowest_mixture_of_other_formulas": [{"formula": "YbRhO3", "space_group": "Pnma", "share_of_atoms": 0.5, "formation_energy_eV_per_atom": -2.224, "structure_is_by_analogy": true}, {"formula": "Yb2Ir2O7", "space_group": "Fd-3m", "share_of_atoms": 0.412, "formation_energy_eV_per_atom": -2.118, "structure_is_by_analogy": true}, {"formula": "Yb2O3", "space_group": "Ia-3", "share_of_atoms": 0.062, "formation_energy_eV_per_atom": -3.469, "structure_is_from": "the Materials Project"}, {"formula": "Ir", "share_of_atoms": 0.025}], "energy_above_that_mixture_meV_per_atom": 53}, "structure": {"cell": {"a": 9.578, "b": 3.198, "c": 7.226, "beta": 90.3}, "sites": [["Yb", "4i", 0.2476, 0, 0.7545], ["Rh", "2a", 0, 0, 0], ["Ir", "2c", 0, 0, 0.5], ["O", "4i", 0.0921, 0, 0.2515], ["O", "4i", 0.3651, 0, 0.0506], ["O", "4i", 0.3681, 0, 0.4502]], "relaxed_in": "r²SCAN", "before_relaxation": {"source": "a guess, made by putting other elements into another crystal's structure, and relaxing or resizing it with learned potentials", "space_group": "C2/m", "cell": {"a": 9.618, "b": 3.186, "c": 7.246, "beta": 90.38}, "sites": [["Yb", "4i", 0.2476, 0, 0.7535], ["Rh", "2a", 0, 0, 0], ["Ir", "2c", 0, 0, 0.5], ["O", "4i", 0.0927, 0, 0.2502], ["O", "4i", 0.3654, 0, 0.0517], ["O", "4i", 0.3655, 0, 0.4499]]}}, "notes_on_the_results": {"notes": ["Through its 8 O, Yb shares faces with 2 Yb, edges with 4 Yb, 3 Rh and 3 Ir, and corners with 2 Rh and 2 Ir. Through its 6 O, Rh shares edges with 6 Yb and 2 Rh, and corners with 4 Yb and 2 Ir. Through its 6 O, Ir shares edges with 6 Yb and 2 Ir, and corners with 4 Yb and 2 Rh.", "The relaxed crystal is itself among the listed phases, one built by analogy with a form of Ca₂RhIrO₆.", "The magnetic order is undecided, since the lowest states are too close to rank with confidence.", "With an open 4f shell on Yb, the crystal may really have a gap: in our tests r²SCAN left none in NaYbS₂, to which HSE06 gave 2.2 eV."]}, "run_times": {"relaxation_and_ground_state": ["The learned potential PET-MAD, first guess at the structure, which DFT may not use (10 atoms): 14 s on 4 vCPUs (AMD EPYC).", "Our DFT code, r²SCAN single point, 8 runs (10 atoms): from 12 s (162 k-points, light settings) to 51 s (162 k-points, spin-polarised, light settings) on 4 vCPUs (Intel Xeon), summing to 4.5 min.", "Our DFT code, r²SCAN single point, 12 runs (spin-polarised): from 12 s (20 atoms, 80 k-points, light settings) to 2.0 min (20 atoms, 432 k-points) on 16 vCPUs (Intel Xeon), summing to 9.4 min.", "Our DFT code, r²SCAN relaxation, 3 runs (spin-polarised): from 20 s (10 atoms, 324 k-points, 7 steps) to 2.5 min (20 atoms, 432 k-points, 5 steps) on 16 vCPUs (Intel Xeon), summing to 4.9 min.", "Our DFT code, r²SCAN single point with band energies, 3 runs (10 atoms, 864 k-points, spin-polarised): from 38 s (bands at 15 k-points) to 86 s (bands at 501 k-points) on 16 vCPUs (Intel Xeon), summing to 2.8 min.", "Our DFT code, r²SCAN single point with density of states (10 atoms, 162 k-points, 1,296-point k-mesh for the density of states, spin-polarised): 20 s on 16 vCPUs (Intel Xeon).", "Our DFT code, r²SCAN+SOC single point with density of states (10 atoms, 162 k-points, 1,296-point k-mesh for the density of states): 91 s on 16 vCPUs (Intel Xeon).", "Together these used 5.4 vCPU-hours."]}}